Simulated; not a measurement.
{"formula": "RbNaPbCl6", "space_group": "P312", "property": "spin–orbit splittings at the band edges", "method": {"name": "r²SCAN with spin–orbit coupling", "program": "dft", "known_error": "In our tests on 11 semiconductors with no atom heavier than tellurium, r²SCAN's split-off energies were typically 5% under the measured ones (in Carrier and Wei, arXiv:cond-mat/0403409), while its gaps are usually too narrow, and its spin splittings have had only one test against measurement (Sakano et al., arXiv:1205.3005)."}, "notes": ["The bands, and so the gap, were made self-consistent with spin–orbit coupling, with no atom moved.", "Coordinates of k are in the reciprocal axes of the conventional cell.", "The remaining notes are on the crystal's structure and ground state.", "The gap of a halide in r²SCAN+rVV10 is typically 25 to 35% too narrow, by our tests."], "values": {"r²SCAN_gap_without_the_coupling_eV": 2.14, "r²SCAN_gap_with_the_coupling_eV": 2.15, "valence_top_at": "near k = (0.25, 0.25, 0.17)", "conduction_bottom_at": "Γ", "valence_spin_splitting_meV": 22, "conduction_spin_splitting_meV": 0, "conduction_spin_splitting_coefficient_α_eV_Å": "under 0.05"}, "structure": {"cell": {"a": 6.946, "c": 6.886}, "sites": [["Rb", "1a", 0, 0, 0], ["Na", "1d", "1/3", "2/3", 0.5], ["Pb", "1f", "2/3", "1/3", 0.5], ["Cl", "6l", 0.3819, 0.0235, 0.7153]], "relaxed_in": "r²SCAN+rVV10", "starting_structure": "a calculated one from the Alexandria database"}, "ground_state": {"method": "r²SCAN+rVV10", "program": "dft", "energy_above_hull_meV_per_atom": 54, "magnetic_order": "none"}, "notes_on_the_results": {"notes": ["Without the coupling, neither edge is a threefold level that lies clear of the other bands, so no split-off energy is given.", "Spins at the valence edge: the band's two branches lie 22 meV apart. The edge is a valley away from the k-points at which time reversal makes them meet, so it has no linear coefficient. Of such points the band comes nearest to the edge at M, 8.2 meV lower, near which its branches part by 2αk, with α of 0.08 eV Å along [2 1 0], 0.05 along [0 3 2], and next to nothing at right angles to both.", "Spins at the conduction edge: the band's two branches lie within 1 meV of each other. Near Γ they have no splitting that is linear in k, or one with a coefficient under 0.05 eV Å."]}, "run_times": {"this_property": ["r²SCAN single point, 2 runs (9 atoms): 5 s (4×4×4 k-mesh) and 7 s (150 k-points) on 4 vCPUs (AMD EPYC).", "r²SCAN single point with band energies, 2 runs (9 atoms, 4×4×4 k-mesh): 6 s (bands at 9 k-points) and 9 s (bands at 35 k-points) on 4 vCPUs (AMD EPYC).", "r²SCAN+SOC single point with band energies (9 atoms, 4×4×4 k-mesh, with a search for the band edges over many further k-points): 25 s on 16 vCPUs (Intel Xeon).", "Together these used 8.5 vCPU-minutes."]}}